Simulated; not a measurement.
{"formula": "Cs2AcBiS4", "space_group": "P2/m", "property": "effective masses", "method": {"name": "r²SCAN+rVV10 without spin–orbit coupling or phonons, as the bare bands' conductivity masses, averaged over each edge's carriers at 300 K", "program": "The DFT code and BoltzTraP2 26.3.1", "known_error": "Without spin–orbit coupling, masses in compounds of Tl, Pb, Bi, Po or At can be far off, and in our tests on two lead chalcogenides were about four times the measured ones or more."}, "notes": ["A carrier's mass is the harmonic mean over directions.", "The distance to the next band is the least at one k-point, among the states within 0.1 eV of the edge.", "Spin–orbit coupling on its heavy atoms can change the masses markedly.", "Coordinates of k are in the reciprocal axes of the conventional cell.", "The remaining notes are on the crystal's structure and ground state.", "Without spin–orbit coupling, the gap in r²SCAN+rVV10 of a compound of Pb, Bi or Po can be far wider than the real one, as it is in PbTe and Bi₂Te₃.", "With spin–orbit coupling a gap in r²SCAN+rVV10 is usually too narrow, so it needn't be nearer the real one than the gap without."], "structure": {"cell": {"a": 7.442, "b": 4.314, "c": 8.434, "beta": 107.17}, "sites": [["Cs", "1a", 0, 0, 0], ["Cs", "1e", 0.5, 0.5, 0], ["Bi", "1f", 0, 0.5, 0.5], ["Ac", "1g", 0.5, 0, 0.5], ["S", "2m", 0.2208, 0, 0.6919], ["S", "2n", 0.2575, 0.5, 0.3049]], "relaxed_in": "r²SCAN+rVV10", "starting_structure": "a calculated one from the Alexandria database"}, "values": {"electron_mass_mₑ": 0.42, "electron_masses_by_direction_mₑ": {"along b": 0.19, "at 7° from [101]": 0.7, "along [10−1]": 2.3}, "electron_density_of_states_mass_mₑ": 0.62, "effective_density_of_conduction_states_at_300_K_per_cm3": 1.2e+19, "conduction_bottom_at": "zone-boundary point k = (0, 0, 0.5)", "distance_to_the_next_conduction_band_eV": 0.89, "hole_mass_mₑ": 0.89, "hole_masses_by_direction_mₑ": {"along a": 0.41, "normal to the ab plane": 2.0, "along b": 2.4}, "hole_density_of_states_mass_mₑ": 1.1, "effective_density_of_valence_states_at_300_K_per_cm3": 3e+19, "valence_top_at": "zone-boundary point k = (0, 0.5, 0.5)", "distance_to_the_next_valence_band_eV": 0.42}, "ground_state": {"method": "r²SCAN+rVV10", "program": "dft", "energy_above_hull_meV_per_atom": 8, "magnetic_order": "none"}, "run_times": {"this_property": ["r²SCAN+rVV10 single point with band energies (8 atoms, 36 k-points, bands at 63 k-points): 20 s on 4 vCPUs (AMD EPYC).", "r²SCAN+rVV10 single point with band energies, 5 runs (8 atoms, 36 k-points): from 7 s (bands at 90 k-points) to 28 s (bands at 320 k-points) on 16 vCPUs, summing to 93 s.", "BoltzTraP2, band interpolation and Boltzmann transport (8 atoms, 4 bands, 660 irreducible k-points): 26 s on 4 vCPUs (Intel Xeon).", "Together these used 28 vCPU-minutes."]}}